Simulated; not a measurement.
{"film": "amorphous In–Ga–Zn oxide (In:Ga:Zn = 1:1:2)", "defect": "an oxygen vacancy", "method": "Plane-wave PAW DFT in VASP 6.6.1, with the potentials In_d, Ga_d_GW, Zn, O and H, at 450 eV, in a periodic amorphous cell of about 72 metal atoms, made self-consistent at the one k-point (¼, ¼, ¼). Each run begins with a rough one in PBEsol, which in a charged cell gives a BRMIX warning, as it starts from neutral atoms. Every run is a single point at a structure that r²SCAN relaxed in our DFT code, in a cell that a learned potential had quenched. A defect's structure is a minimum from a search about one site. It needn't be the lowest there, nor its charge the stable one. The cell has one defect for about 100 O, and a uniform background cancels any charge. Its O are matched to the perfect film's by the least movement, which also names any vacant site, and a distance from the defect is from the nearest of that site and its H. The O K edge is the absorption of X-rays by one O's 1s electron, in the dipole approximation, as the mean of three polarisations. The cell is made self-consistent, without spin, with a whole 1s electron or half of one taken from that O and from the cell, in the meta-GGA r²SCAN or LAK. With that density held, the empty levels are found at four special k-points. A line's energy is its level, plus the cost in total energy of the whole hole in the same functional, plus one constant for each method, which puts crystalline ZnO's highest peak at 537.6 eV, the median of seven published spectra, which span 1.1 eV. Lines are Gaussians, 1 eV wide at half height, and there are no vibrations or excitations of a second electron. Everything is for 528 to 548 eV. The edge is where the cross-section first reaches 0.25 Mb, the mean energy is weighted by it, and a peak is a maximum that stands out by 3% of the highest. An initial-state shift is the depth of r²SCAN's 1s level with no hole, less the mean in the perfect cell. For that, the levels of the half of the atoms that lie furthest from the defect are aligned with the perfect cell's. The O is the hydroxyl's, or at a vacancy the one within 4 Å whose level the vacancy changes most, up or down. It's compared with the O at the same site of the perfect film. A film's spectrum would be the mean over all its O. The initial-state shifts aren't corrected for the charged defect's periodic images or background. In, Ga and Zn count as bonded to O within 2.65, 2.35 and 2.5 Å, and to H within 2.45, 2.2 and 2.25, and H to O within 1.3.", "film's_making": "The film is modelled by 8 cubic, periodic and stoichiometric cells of 162 atoms, with no surface and no hydrogen of their own. A learned potential cooled each from a melt, at 30 K/ps from 1,900 to 700 K, at no pressure. Most compositions were cooled more slowly, but those like this one then tend to crystallise. r²SCAN relaxed the cells to zero pressure, though a cube keeps a shear stress of about 1 GPa, and aged them: it put a vacancy (neutral, and +2) or a proton at each O, or a hydride beside each metal atom, relaxed, undid that and relaxed again, and kept any form that was over 0.04 eV lower with no O–O or metal–metal bond. A wider search can still find lower ones. A sputtered or ALD film isn't made so, and its structure may differ.", "known_errors": "At three sites in r²SCAN with a whole hole, a 3×3×3 mesh in place of the four k-points changed the cross-section by 1% on average, and moved the edge and peaks by at most 0.1 eV, though a faint peak can come or go. No larger cell was tried, and no second code has repeated a spectrum.", "lab_check": "Six measured peaks of crystalline β-Ga₂O₃, In₂O₃ and Mg(OH)₂ were compared with our nearest ones. On the scale that we had fixed beforehand, from the highest peaks of ZnO and MgO, r²SCAN's with a whole hole were 1.0 eV off on average, or 30% of the peaks' spacing, which misses our bar of 15%. That matched different peaks of MgO, so after seeing the spectra we set the scale here on ZnO alone. On it the miss is 0.5 eV (15%) with a whole hole in either functional, which is no fresh test. Half a hole does as well on the oxides, but gives no separate first peak in the hydroxide. The heights weren't checked, and we found no measured spectrum of a film like these or of a defect.", "series": "O K edges: oxygen vacancies in amorphous In–Ga–Zn oxide (In:Ga:Zn = 1:1:2)", "cell": {"name": "cell 1, site 81", "atoms_with_no_defect": "In18 Ga18 Zn36 O90", "side_Å": 12.81, "film's_density_g/cm³": 5.67}, "charge": "+2", "metals_about_the_vacant_site_in_the_perfect_film": "GaZn2", "atoms_within_4_Å_of_the_defect_or_described_below,_by_their_numbers_in_this_cell,_xyz_in_Å": "the vacant site: 0.00 0.00 0.00; Zn 62: 1.21 0.09 -1.52; Zn 53: -1.95 -0.46 -0.63; O 147: -0.50 -0.36 -2.15; O 92: 0.40 -0.17 2.36; Ga 21: 1.64 -1.28 1.62; O 116: -0.08 2.41 -1.23; O 118: 2.83 -0.24 0.61; O 132: -2.53 -0.10 1.46; O 117: 1.77 -1.83 -1.60; O 98: -2.03 -2.34 -0.14; Ga 23: -1.33 -0.55 2.79; Zn 61: -0.13 3.11 0.55; O 90: 0.90 -2.90 1.25; O 157: 2.63 1.27 -1.88; O 102: -0.43 2.68 2.37; Zn 37: 1.77 2.95 -1.54; In 14: -0.05 -2.23 -3.03; O 129: -3.18 0.01 -2.04", "about_this_form": ["The perfect film here is a lower form of the cell, to which the search for this defect led."], "O": "atom 147", "is": "the most changed O within 4 Å", "neighbours_(and_how_many_O_each_metal_has)": "Zn at 1.88 Å (3 O), Zn at 2.09 Å (4 O), In at 2.13 Å (5 O), In at 2.26 Å (6 O)", "from_the_defect_Å": 2.23, "in_the_perfect_film": "Zn at 1.90 Å (5 O), In at 2.04 Å (5 O), In at 2.09 Å (6 O)", "moved_from_there_Å": 1.33, "initial-state_shift_in_r²SCAN_eV": 0.29, "of_which_the_change_from_the_perfect_film_eV": 0.94, "absorption_in_the_perfect_film": {"cross-section_in_Mb_at_every_0.5_eV_from_528_eV": {"r²SCAN, whole hole": "0.00 0.00 0.00 0.01 0.04 0.11 0.21 0.32 0.51 0.70 0.78 0.76 0.70 0.71 0.68 0.68 0.69 0.65 0.60 0.61 0.64 0.63 0.63 0.60 0.54 0.51 0.50 0.47 0.43 0.44 0.45 0.41 0.41 0.44 0.44 0.39 0.36 0.36 0.35 0.35 0.36", "r²SCAN, half a hole": "0.00 0.00 0.00 0.02 0.07 0.13 0.22 0.37 0.58 0.77 0.84 0.77 0.71 0.74 0.79 0.80 0.78 0.75 0.69 0.69 0.70 0.74 0.78 0.76 0.74 0.69 0.62 0.54 0.53 0.54 0.50 0.49 0.53 0.54 0.49 0.45 0.44 0.40 0.39 0.39 0.39", "LAK, whole hole": "0.00 0.00 0.00 0.01 0.05 0.12 0.21 0.32 0.53 0.71 0.79 0.78 0.73 0.71 0.64 0.64 0.65 0.60 0.55 0.58 0.61 0.58 0.58 0.57 0.52 0.51 0.50 0.46 0.43 0.46 0.45 0.40 0.40 0.43 0.41 0.37 0.35 0.34 0.34 0.34 0.34"}, "peaks_in_eV_(and_Mb)": {"r²SCAN, whole hole": "533.1 (0.79), 538.0 (0.64), 542.8 (0.46), 544.7 (0.45)", "r²SCAN, half a hole": "532.9 (0.84), 535.3 (0.80), 539.0 (0.78), 544.3 (0.54)", "LAK, whole hole": "533.2 (0.80), 537.9 (0.61), 542.7 (0.47), 544.6 (0.43)"}, "edge_eV": {"r²SCAN, whole hole": 531.19, "r²SCAN, half a hole": 531.12, "LAK, whole hole": 531.2}, "mean_energy_eV": {"r²SCAN, whole hole": 538.54, "r²SCAN, half a hole": 538.66, "LAK, whole hole": 538.48}}, "absorption_with_the_defect": {"cross-section_in_Mb_at_every_0.5_eV_from_528_eV": {"r²SCAN, whole hole": "0.00 0.00 0.00 0.00 0.00 0.03 0.10 0.26 0.65 1.03 1.04 0.91 0.78 0.66 0.58 0.52 0.47 0.48 0.52 0.51 0.49 0.50 0.55 0.61 0.64 0.65 0.69 0.76 0.80 0.70 0.58 0.51 0.42 0.33 0.27 0.27 0.28 0.28 0.30 0.33 0.35", "r²SCAN, half a hole": "0.00 0.00 0.00 0.00 0.02 0.06 0.14 0.29 0.64 1.08 1.17 1.02 0.90 0.76 0.68 0.62 0.59 0.61 0.60 0.59 0.57 0.58 0.63 0.65 0.65 0.69 0.80 0.93 0.95 0.87 0.78 0.67 0.51 0.39 0.34 0.34 0.33 0.34 0.37 0.38 0.40", "LAK, whole hole": "0.00 0.00 0.00 0.00 0.01 0.05 0.14 0.40 0.85 0.98 0.88 0.80 0.73 0.62 0.55 0.50 0.46 0.47 0.51 0.49 0.46 0.47 0.52 0.58 0.61 0.63 0.67 0.75 0.78 0.67 0.55 0.49 0.40 0.31 0.26 0.26 0.28 0.28 0.30 0.33 0.35"}, "peaks_in_eV_(and_Mb)": {"r²SCAN, whole hole": "532.7 (1.08), 537.2 (0.53), 541.9 (0.80)", "r²SCAN, half a hole": "532.8 (1.19), 541.8 (0.96)", "LAK, whole hole": "532.4 (0.99), 537.1 (0.52), 541.8 (0.79)"}, "edge_eV": {"r²SCAN, whole hole": 531.49, "r²SCAN, half a hole": 531.4, "LAK, whole hole": 531.28}, "mean_energy_eV": {"r²SCAN, whole hole": 538.53, "r²SCAN, half a hole": 538.66, "LAK, whole hole": 538.45}}, "change_from_the_perfect_film_eV": {"edge": {"r²SCAN, whole hole": 0.3, "r²SCAN, half a hole": 0.28, "LAK, whole hole": 0.08}, "mean energy": {"r²SCAN, whole hole": -0.02, "r²SCAN, half a hole": 0.0, "LAK, whole hole": -0.03}}, "run_times": ["r²SCAN ground state, with core levels and field gradients, in VASP, 2 runs (161 to 162 atoms): 822 to 977 s each on 16 vCPUs (AMD EPYC).", "r²SCAN single point with a core hole, and its absorption at that density, in VASP, 2 runs (161 to 162 atoms): 2,229 to 2,680 s each on 16 vCPUs (AMD EPYC).", "r²SCAN single point with half a core hole, and its absorption at that density, in VASP, 2 runs (161 to 162 atoms): 1,541 to 1,800 s each on 16 vCPUs (AMD EPYC, Intel Xeon).", "LAK single point with a core hole, and its absorption at that density, in VASP, 2 runs (161 to 162 atoms): 1,947 to 2,636 s each on 16 vCPUs (AMD EPYC).", "LAK ground state, with core levels and field gradients, in VASP, 2 runs (161 to 162 atoms): 668 to 881 s each on 16 vCPUs (AMD EPYC, Intel Xeon)."]}